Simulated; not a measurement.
{"formula": "V4Cr2Ga3C3", "space_group": "C2/c", "property": "relaxed structure and formation energy", "method": {"name": "r²SCAN", "program": "dft", "known_error": "On magnetic metals in our tests, it missed measured formation enthalpies by 0.08 eV per atom and volumes by 2% on average. Its competing phases and elements may have used any of our builds. Put on one zero, their energies agreed within 0.13 meV per atom in nine of ten, but about one magnetic run in fifty ended in another state."}, "notes": ["A learned potential took the relaxation's first steps, and DFT finished it. No distortion of lower symmetry was looked for, except any that an order of spins or orbitals brings, so the crystal may be unstable against one.", "The hull is built from a list of measured and predicted phases of these elements, in the same method. Most of those were relaxed by a learned potential and then loosely by DFT, which in a few left the potential's cell as it was.", "In our tests the cohesive energies of 22 transition metals missed by 0.4 eV per atom on average, and a compound carries its elements' errors in proportion.", "The states at the Fermi level are averaged over about 0.1 eV.", "A label such as V1 counts that element's sites, in the structure's order.", "The formation energy is relative to bcc V, antiferromagnetic bcc Cr, α-Ga and graphite.", "Our list of phases has no other structure of this formula, so none was compared.", "r²SCAN puts the magnetic metals Cr, Fe and Co too low in energy beside many of their compounds, so one that has been made can seem unstable, most of all where that element is among its competing phases. In our tests, the formation energies of CoSb, Co₂P, Zr₂Co, HfCo₂, FeGe, FeSi and Cr₃Si lay about 0.1 to 0.2 eV per atom above measured ones, but those of Pt's alloys with Cr or Fe (CrPt₃, FePt, FePt₃ and Fe₃Pt) lay about as far below.", "r²SCAN can give a metal moments that are too large, or that the real one lacks, and can choose the wrong order."], "structure": {"cell": {"a": 8.785, "b": 5.074, "c": 12.959, "beta": 103.06}, "sites": [["V", "8f", 0.1115, 0.086, 0.0854], ["V", "8f", 0.223, 0.0822, 0.4148], ["Cr", "8f", 0.0533, 0.4176, 0.9137], ["Ga", "4e", 0, 0.9084, 0.25], ["Ga", "8f", 0.1623, 0.4207, 0.2506], ["C", "4c", 0.25, 0.25, 0], ["C", "8f", 0.084, 0.2476, 0.5]], "relaxed_in": "r²SCAN", "before_relaxation": {"source": "a calculated one from the Open Quantum Materials Database", "space_group": "C2/c", "cell": {"a": 8.755, "b": 5.057, "c": 12.973, "beta": 102.99}, "sites": [["V", "8f", 0.1124, 0.0839, 0.0869], ["V", "8f", 0.2214, 0.0826, 0.4131], ["Cr", "8f", 0.0558, 0.4173, 0.9183], ["Ga", "4e", 0, 0.9013, 0.25], ["Ga", "8f", 0.1596, 0.4228, 0.2503], ["C", "4c", 0.25, 0.25, 0], ["C", "8f", 0.083, 0.2507, 0.5]]}}, "values": {"formation_energy_eV_per_atom": -0.423, "energy_above_hull_meV_per_atom": 25, "cohesive_energy_eV_per_atom": 5.17, "band_gap_eV": 0.0, "states_at_fermi_level_per_eV_per_atom": 0.43, "unenhanced_sommerfeld_coefficient_mJ_per_K2_per_mol_of_atoms": 1.01, "density_g_per_cm3": 6.53, "volume_Å3_per_atom": 11.72, "magnetic_order": "antiferromagnetic", "kind_of_order_is_decided_in_this_method": true, "net_moment_μB_per_formula_unit": 0.0, "dimensions_of_bonding": 3, "is_polar": false, "nearest_neighbours_Å": {"V–C": 2.0, "Cr–C": 2.01, "Cr–Ga": 2.64}, "neighbours": {"V1 and V2": "3 C at 2.00 to 2.01 Å, 3 Ga at 2.69 to 2.70 Å, 4 Cr at 2.74 to 2.94 Å and 5 V at 2.74 to 2.94 Å", "Cr": "3 C (1 at 2.01 and 2 at 2.02 Å), 3 Ga (2 at 2.64 and 1 at 2.65 Å), 1 Cr at 2.74 Å and 8 V (2 at 2.74, 2 at 2.91 and 4 at 2.94 Å)", "Ga1 and Ga2": "2 Cr at 2.64 to 2.65 Å, 4 V at 2.69 to 2.70 Å and 6 Ga at 2.85 to 2.97 Å [anticuboctahedron]", "C1 and C2": "4 V at 2.00 to 2.01 Å and 2 Cr at 2.01 to 2.02 Å [CV₄Cr₂ octahedron, angles 86 to 94°]"}, "lowest_mixture_of_other_formulas": [{"formula": "V3GaC2", "space_group": "P6_3/mmc", "share_of_atoms": 0.333, "formation_energy_eV_per_atom": -0.602, "structure_is_from": "OQMD"}, {"formula": "CrGa", "space_group": "P4/mmm", "share_of_atoms": 0.315, "formation_energy_eV_per_atom": -0.126, "structure_is_by_analogy": true}, {"formula": "V6C5", "space_group": "P3_112", "share_of_atoms": 0.306, "formation_energy_eV_per_atom": -0.662, "structure_is_from": "the Materials Project"}, {"formula": "CrGa4", "space_group": "Im-3m", "share_of_atoms": 0.046, "formation_energy_eV_per_atom": -0.105, "structure_is_from": "the Materials Project"}], "energy_above_that_mixture_meV_per_atom": 25}, "notes_on_the_results": {"notes": ["Through its 3 C, each V shares edges with 2 V and 1 Cr, and corners with 5 V (V–C–V 93 to 180°) and 4 Cr. Through its 3 C, Cr shares edges with 2 V and 1 Cr, and corners with 8 V and 1 Cr (Cr–C–Cr 180°). That count leaves out Ga."]}, "run_times": {"relaxation_and_ground_state": ["The learned potential PET-OMat, first guess at the structure, which DFT may not use (24 atoms): 9 s on 4 vCPUs (AMD EPYC).", "r²SCAN single point (24 atoms, 36 k-points, spin-polarised): 39 s on 4 vCPUs (Intel Xeon).", "r²SCAN single point, 20 runs: from 11 s (24 atoms, 120 k-points, light settings) to 1.8 min (48 atoms, 60 k-points, spin-polarised, light settings) on 16 vCPUs, summing to 15 min.", "r²SCAN relaxation, 3 runs (24 atoms, 160 k-points): from 30 s (6 steps) to 54 s (spin-polarised, 5 steps) on 16 vCPUs, summing to 2.2 min.", "r²SCAN single point with band energies (24 atoms, 300 k-points, bands at 233 k-points, spin-polarised): 3.0 min on 16 vCPUs (Intel Xeon).", "Together these used 5.5 vCPU-hours."]}}